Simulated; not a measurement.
{"formula": "Sr10In2N3", "space_group": "C2/m", "property": "relaxed structure and formation energy", "method": {"name": "r²SCAN+rVV10", "program": "dft"}, "notes": ["A learned potential took the relaxation's first steps, and DFT finished it. No distortion of lower symmetry was looked for, except any that an order of spins or orbitals brings, so the crystal may be unstable against one.", "The hull is built from a list of measured and predicted phases of these elements, in the same method. Most of those were relaxed by a learned potential and then loosely by DFT, which in a few left the potential's cell as it was.", "A label such as Sr1 counts that element's sites, in the structure's order.", "The formation energy is relative to fcc Sr (ferromagnetic in r²SCAN+rVV10, unlike the real metal; the moments lower that metal by about 8 meV per Sr atom), fcc In and N₂ molecules.", "Our list of phases has no other structure of this formula, so none was compared.", "r²SCAN+rVV10 can give a metal moments that are too large, or that the real one lacks, and can choose the wrong order."], "caution": "Some of these results are doubtful; see the notes after them.", "structure": {"cell": {"a": 24.311, "b": 7.641, "c": 10.683, "beta": 111.97}, "sites": [["Sr", "4e", 0.25, 0.25, 0], ["Sr", "4h", 0, 0.2268, 0.5], ["Sr", "4i", 0.0248, 0, 0.188], ["Sr", "4i", 0.1376, 0, 0.7484], ["Sr", "4i", 0.2325, 0, 0.2608], ["Sr", "4i", 0.4823, 0, 0.8265], ["Sr", "8j", 0.1123, 0.2517, 0.0266], ["Sr", "8j", 0.1506, 0.2351, 0.4726], ["In", "4i", 0.2792, 0, 0.7097], ["In", "4i", 0.3836, 0, 0.2627], ["N", "4g", 0, 0.2536, 0], ["N", "4i", 0.0736, 0, 0.4621], ["N", "4i", 0.1763, 0, 0.0092]], "relaxed_in": "r²SCAN+rVV10", "before_relaxation": {"source": "a calculated one from the Alexandria database", "space_group": "C2/m", "cell": {"a": 24.578, "b": 7.719, "c": 10.8, "beta": 111.75}, "sites": [["Sr", "4e", 0.25, 0.25, 0], ["Sr", "4h", 0, 0.2261, 0.5], ["Sr", "4i", 0.024, 0, 0.1881], ["Sr", "4i", 0.1375, 0, 0.7514], ["Sr", "4i", 0.2333, 0, 0.2614], ["Sr", "4i", 0.4836, 0, 0.8277], ["Sr", "8j", 0.1124, 0.2507, 0.0297], ["Sr", "8j", 0.1495, 0.2348, 0.4707], ["In", "4i", 0.2781, 0, 0.7089], ["In", "4i", 0.3842, 0, 0.2626], ["N", "4g", 0, 0.2539, 0], ["N", "4i", 0.0725, 0, 0.4592], ["N", "4i", 0.1764, 0, 0.0103]]}}, "values": {"formation_energy_eV_per_atom": -0.576, "energy_above_hull_meV_per_atom": 44, "cohesive_energy_eV_per_atom": 3.18, "band_gap_eV": 0.0, "states_at_fermi_level_per_eV_per_atom": 0.06, "unenhanced_sommerfeld_coefficient_mJ_per_K2_per_mol_of_atoms": 0.15, "density_g_per_cm3": 4.14, "volume_Å3_per_atom": 30.67, "magnetic_order": "ferromagnetic", "kind_of_order_is_decided_in_this_method": false, "net_moment_μB_per_formula_unit": 1.0, "dimensions_of_bonding": 3, "is_polar": false, "nearest_neighbours_Å": {"Sr–N": 2.52, "Sr–In": 3.6}, "neighbours": {"Sr1": "2 N at 2.65 Å (180° apart), 8 Sr at 3.46 to 3.82 Å and 4 In (2 at 3.91 and 2 at 3.93 Å)", "Sr2": "2 N at 2.63 Å (98° apart), 1 Sr at 3.47 Å and 2 In at 3.66 Å", "Sr3": "3 N (2 at 2.69 and 1 at 2.72 Å) [SrN₃, flat, with angles of 92 and 134°]", "Sr4": "2 N at 2.59 and 2.87 Å (169° apart), 8 Sr at 3.57 to 3.82 Å and 3 In (1 at 3.62 and 2 at 3.85 Å)", "Sr5": "1 N at 2.52 Å, 6 Sr (2 at 3.53, 2 at 3.61 and 2 at 3.77 Å) and 3 In (1 at 3.67 and 2 at 3.85 Å)", "Sr6": "2 N at 2.56 Å (95° apart), 3 Sr (1 at 3.48 and 2 at 3.62 Å) and 1 In at 3.72 Å", "Sr7": "2 N at 2.52 and 2.64 Å (130° apart), 3 Sr (1 at 3.46, 1 at 3.61 and 1 at 3.62 Å) and 2 In at 3.60 and 3.66 Å", "Sr8": "1 N at 2.57 Å, 7 Sr at 3.57 to 4.05 Å and 3 In (1 at 3.64, 1 at 3.67 and 1 at 3.81 Å)", "In1": "11 Sr at 3.60 to 3.93 Å", "In2": "12 Sr at 3.66 to 3.91 Å [cuboctahedron]", "N1": "6 Sr (2 at 2.56, 2 at 2.64 and 2 at 2.69 Å) [NSr₆ octahedron, angles 85 to 93°]", "N2": "6 Sr at 2.57 to 2.87 Å [NSr₆ octahedron, uneven bonds, angles 82 to 97°]", "N3": "6 Sr (3 at 2.52, 1 at 2.59 and 2 at 2.65 Å) [NSr₆ octahedron, angles 84 to 99°]"}, "lowest_mixture_of_other_formulas": [{"formula": "Sr6In2N", "space_group": "Fm-3m", "share_of_atoms": 0.6, "formation_energy_eV_per_atom": -0.55, "structure_is_from": "Alexandria"}, {"formula": "Sr2N", "space_group": "R-3m", "share_of_atoms": 0.4, "formation_energy_eV_per_atom": -0.724, "structure_is_from": "the Materials Project"}], "energy_above_that_mixture_meV_per_atom": 44}, "notes_on_the_results": {"notes": ["The states at the Fermi level are averaged over about 0.1 eV. Its bands overlap so little that this average may be what gives it most of them, so they and the Sommerfeld coefficient are only rough.", "Through its 1 to 3 N, each Sr shares an edge with 0 to 1 Sr, and corners with 5 to 13 Sr (Sr–N–Sr 82 to 179°). That count leaves out In.", "The magnetic order is undecided, since the lowest states are too close to rank with confidence.", "It has no gap, as the valence and conduction bands overlap, by at least 0.09 eV.", "Its bands, in r²SCAN+rVV10, touch or overlap only slightly, and that functional can close a real gap."], "on_the_method": {"known_error": "On compounds with a large volume per atom in our tests, it missed measured formation enthalpies by 0.06 eV per atom and volumes by 1.7% on average. Its competing phases and elements may have used any of our builds. Put on one zero, their energies agreed within 0.13 meV per atom in nine of ten, but about one magnetic run in fifty ended in another state."}}, "run_times": {"relaxation_and_ground_state": ["The learned potential PET-MAD, first guess at the structure, which DFT may not use (30 atoms): 11 s on 4 vCPUs (AMD EPYC).", "r²SCAN+rVV10 single point, 21 runs: from 9 s (30 atoms, 50 k-points, light settings) to 4.4 min (60 atoms, 60 k-points, spin-polarised) on 16 vCPUs, summing to 36 min.", "r²SCAN+rVV10 relaxation (30 atoms, 48 k-points, spin-polarised, 5 steps): 80 s on 16 vCPUs (AMD EPYC).", "r²SCAN+rVV10 single point with band energies, 3 runs (30 atoms, 120 k-points, spin-polarised): from 3.6 min (bands at 13 k-points) to 4.7 min (bands at 107 k-points) on 16 vCPUs (Intel Xeon), summing to 12 min.", "Together these used 13 vCPU-hours."]}}